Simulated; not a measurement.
{"formula": "Ca4GeP4", "space_group": "P4_2/nmc", "property": "point defect", "of": {"defect": "Ca vacancy"}, "method": {"name": "r²SCAN supercell at one k-point, searched from several starting structures in PBEsol, corrected for its size, and set against HSE06's band edges", "program": "VASP 6.6.1, with our DFT code for the band edges and the permittivity, and pydefect 0.10.1 for the correction"}, "notes": ["Charges from +2 to −2 were calculated, in a supercell of 54 atoms whose images lie 10.4 Å apart. There, at one mean-value k-point, away from Γ, VASP relaxed 26 defect structures with PBEsol, and then, with r²SCAN, the best at each charge that the defect held. A relaxation stops, often at its first step in the second functional, once it is predicted to gain under 4 meV more in the first or 8 meV in the second, and that gain is counted. One that runs out of steps may have up to 50 meV left. The size correction (after Kumagai and Oba) uses a static permittivity of 15.6 to 17.4 by axis, from our DFT code's perturbation theory with r²SCAN. That functional gives this crystal a direct gap of only 0.42 eV, so the permittivity is a rough one, from a coarse k-mesh that avoids the points of high symmetry.", "At a charge of 0 or above, the vacancy's holes can bond the anions around it in many ways. So further starting structures brought those anions together, or moved one towards the empty site. The most promising new structures, if any, were also relaxed in r²SCAN, and count where it finds them clearly lower. A still lower one isn't ruled out."], "caution": "Some of these results are doubtful; see the notes after them.", "structure": {"origin_choice": 2, "cell": {"a": 8.295, "c": 6.191}, "sites": [["Ca", "8g", 0.25, 0.0184, 0.5696], ["Ge", "2a", 0.75, 0.25, 0.75], ["P", "8g", 0.25, 0.517, 0.0369]], "relaxed_in": "r²SCAN", "starting_structure": "a calculated one from the Alexandria database"}, "values": {"host_band_gap_eV": 0.81, "stable_charges": [2, -2], "further_charges_may_be_stable": true, "transition_levels": [{"charges": "+2/-2", "above_valence_band_eV": 0.53, "below_conduction_band_eV": 0.28}], "formation_energy_with_fermi_level_at_valence_band_top_eV": {"+2": 1.68, "0": 2.87, "-2": 3.78}, "formation_energy_with_fermi_level_in_mid_gap_eV": 2.48, "growth_for_these_energies": {"favours_the_defect": "most", "chemical_potentials_from_elements_at_0_K_eV": {"Ca": -1.77}, "in_equilibrium_with": ["the phases into which the crystal would decompose, in its place", "elemental Ge", "solid CaP from the Materials Project", "solid Ca₃Ge₂P₄ from the Materials Project"]}, "opposite_growth": {"chemical_potentials_from_elements_at_0_K_eV": {"Ca": -1.7}, "in_equilibrium_with": ["the phases into which the crystal would decompose, in its place", "solid CaP from the Materials Project", "solid Ca₅P₄ (structure by analogy)"], "adds_to_formation_energy_eV": 0.08}}, "ground_state": {"method": "r²SCAN", "program": "our DFT code", "energy_above_hull_meV_per_atom": 26, "magnetic_order": "none"}, "notes_on_the_results": {"notes": ["Aligned by the mean electrostatic potential, HSE06's valence-band top lies 0.26 eV below r²SCAN's, and its conduction-band bottom 0.12 eV above r²SCAN's, whose gap is 0.43 eV with the supercell's settings. Unless it is said below, a deep level stays put while those edges move, so its depth changes by that edge's shift.", "The level (+2/−2) is where those two charges cross, but the charge −1 may be stable between them, since its hole might trap itself in so polar a crystal, and no distortion that would trap it was calculated. Whatever that state's energy, the charges 0 and −2 cross 0.46 eV above the valence-band top and 0.35 eV below the conduction-band bottom. The charge of +2 may not be stable at all, since the state at a charge of −1 may lie lower.", "At a charge of −2, its 6 nearest P (at first 2.91 to 3.31 Å away) move about 0.1 Å outwards, and its nearest Ge (at first 2.98 Å away) moves about 0.3 Å inwards. At a charge of +2, one P atom nearby moves 3.6 Å, into the empty site, and then has 3 P at 2.20 to 2.29 Å.", "At a charge of 0 it or the atoms near it can rearrange, but the best such structure that was found misses being stable by 0.14 eV where it comes nearest: one P atom nearby moves 3.7 Å, into the empty site, and then has 2 P at 2.20 to 2.26 Å and 1 Ge at 2.40 Å.", "These energies put the crystal 21 meV per atom above its competing phases of other formulas, which is within the functional's error, so it is taken as level with them, which narrows the chemical potentials' range or fixes them.", "These further numbers aren't settled. By r²SCAN's own states, at +2, +1, 0 and −2, (+2/−2) lies 0.28 eV below the conduction-band bottom. With a calculated band mass of 1 free-electron masses, a hydrogen-like model would bind the hole at a charge of −1 by roughly 0.21 eV.", "At a charge of +2 it has in effect become P on Ca's site beside a vacancy of P. No barrier to that change was calculated, so a plain vacancy may persist, with other levels. Only the nearest neighbours are listed, so longer bonds may be left out.", "The remaining notes are on the crystal's structure and ground state.", "The crystal lies 26 meV per atom above another structure of this formula, one built by analogy with a form of Ca₄SiP₄, in space group P-43n.", "In r²SCAN, a gap as narrow as this crystal's is often half the real one, or less."], "on_the_method": {"known_error": "This sort of defect wasn't checked systematically, but donors' levels deeper than 0.1 eV were 0.4 eV from measured ones on average, and anion vacancies' 0.6 eV; formation energies were 0.5 eV off for Schottky and Frenkel pairs, nearly all in halides, and a like calculation of neutral oxygen vacancies was 0.8 eV off."}}, "run_times": {"this_property": ["Our DFT code, r²SCAN single point (18 atoms, 24 k-points): 12 s on 4 vCPUs (AMD EPYC).", "Our DFT code, HSE06 single point with band energies (18 atoms, 54 k-points, bands at 2 k-points): 2.9 min on 16 vCPUs (AMD EPYC).", "Our DFT code, r²SCAN single point with band energies (18 atoms, 54 k-points, bands at 4 k-points): 13 s on 4 vCPUs (AMD EPYC).", "Our DFT code, r²SCAN DFPT permittivity and Born charges with their ground state (18 atoms, 36 k-points): 2.4 min on 16 vCPUs (AMD EPYC).", "Our DFT code, r²SCAN DFPT Γ-point phonons with their ground state (18 atoms, 36 k-points): 11 min on 16 vCPUs (AMD EPYC).", "pydefect, finite-size charge corrections, 20 runs: 2 to 3 s each on 4 vCPUs (AMD EPYC), summing to 42 s.", "Its runs, timed or not, include those on the perfect crystal, and any on an element, but not those behind its hull of competing phases."]}}